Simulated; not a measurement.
{"formula": "Mg6NiCrO8", "space_group": "P4/mmm", "property": "electric field gradients and quadrupole couplings", "method": {"name": "r²SCAN+U (U = 2.4 eV on Ni and 1 eV on Cr)", "program": "our DFT code", "known_error": "In our tests on 74 crystals, none a known magnet or with a U, 83 quadrupole couplings lay typically 10% from the measured ones, but small ones can be far off, and in four salts with nearly degenerate d orbitals Fe's Mössbauer splittings were mostly 1.6 to 3 times too large."}, "notes": ["The gradients are for atoms at rest. Vzz is the tensor's principal value of largest size. A coupling is the size of eQVzz/h, for the isotope's tabulated quadrupole moment Q (Stone, IAEA, INDC(NDS)-0833, 2021). A site's number counts its element's sites in the structure's order.", "The gradient at Ni is less sure than the known error says. In our repeats of gradients over 0.3 × 10²¹ V/m² that passed our other checks, our DFT code's and VASP's sizes differed by over a quarter at 17 of 48 sites of Ni and 12 of 44 of Ir, against 4% of all others.", "The gradients are those of the magnetic state, whose order, uneven filling of the orbitals or slight distortion can give a site a gradient or an asymmetry that the structure's symmetry forbids. Where it makes a site's atoms differ, the largest is given. An NQR line leaves out the hyperfine field of that order, which would split it.", "The remaining notes are on the crystal's structure and ground state.", "In our tests on oxides, the gap in r²SCAN with a U missed measured ones by 0.5 eV on average, and was about as often too wide as too narrow.", "r²SCAN+U can choose the wrong magnetic order, or give one to a crystal that really has none."], "caution": "The crystal's structure or ground state is in some doubt; see the notes after the results.", "values": {"sites": {"Mg1": {"Vzz_1e21_V_per_m2": 0.94, "asymmetry": 0.0, "Vzz_axis": "along c (towards a neighbouring O)", "isotope": "25Mg", "quadrupole_coupling_size_MHz": 4.53, "highest_NQR_line_MHz": 1.36}, "Mg2": {"Vzz_1e21_V_per_m2": 0.51, "asymmetry": 0.0, "Vzz_axis": "along c (towards a neighbouring O)", "isotope": "25Mg", "quadrupole_coupling_size_MHz": 2.45, "highest_NQR_line_MHz": 0.735}, "Mg3": {"Vzz_1e21_V_per_m2": 0.95, "asymmetry": 0.07, "Vzz_axis": "along c (towards a neighbouring O)", "isotope": "25Mg", "quadrupole_coupling_size_MHz": 4.57, "highest_NQR_line_MHz": 1.37}, "Ni": {"Vzz_1e21_V_per_m2": -3.97, "asymmetry": 0.0, "isotope": "61Ni", "quadrupole_coupling_size_MHz": 15.5, "highest_NQR_line_MHz": 7.77}, "Cr": {"Vzz_1e21_V_per_m2": -9.5, "asymmetry": 0.0, "isotope": "53Cr", "quadrupole_coupling_size_MHz": 34.5, "highest_NQR_line_MHz": 17.2}, "O1": {"Vzz_1e21_V_per_m2": 3.42, "asymmetry": 0.17, "isotope": "17O", "quadrupole_coupling_size_MHz": 2.12, "highest_NQR_line_MHz": 0.631}, "O2": {"Vzz_1e21_V_per_m2": 4.23, "asymmetry": 0.05, "isotope": "17O", "quadrupole_coupling_size_MHz": 2.62, "highest_NQR_line_MHz": 0.785}, "O3": {"Vzz_1e21_V_per_m2": 0.62, "asymmetry": 0.0, "isotope": "17O", "quadrupole_coupling_size_MHz": 0.381, "highest_NQR_line_MHz": 0.114}, "O4": {"Vzz_1e21_V_per_m2": 3.1, "asymmetry": 0.0, "isotope": "17O", "quadrupole_coupling_size_MHz": 1.92, "highest_NQR_line_MHz": 0.576}}}, "structure": {"cell": {"a": 4.179, "c": 8.654}, "sites": [["Mg", "1a", 0, 0, 0], ["Mg", "1b", 0, 0, 0.5], ["Mg", "4i", 0, 0.5, 0.2429], ["Ni", "1c", 0.5, 0.5, 0], ["Cr", "1d", 0.5, 0.5, 0.5], ["O", "2e", 0, 0.5, 0.5], ["O", "2f", 0, 0.5, 0], ["O", "2g", 0, 0, 0.2507], ["O", "2h", 0.5, 0.5, 0.2396]], "relaxed_in": "r²SCAN+U (U = 2.4 eV on Ni and 1 eV on Cr)", "starting_structure": "a calculated one from the Alexandria database"}, "ground_state": {"method": "r²SCAN+U", "program": "our DFT code", "energy_above_hull_meV_per_atom": 111, "magnetic_order": "antiferromagnetic"}, "notes_on_the_results": {"notes": ["The remaining notes are on the crystal's structure and ground state.", "The lowest calculated mixture of competing phases rests on the fitted energy of Ni, with which that metal's compounds are usually off by 0.1 eV for each of its atoms, and seldom by over 0.3. Alloys and other metal-rich compounds of Ni are left out in r²SCAN+U, and one of them might lower the mixture.", "Against the structure on which the magnetic orders were first compared, the lowest one's relaxation strains the crystal by up to 3.4% and shifts atoms by up to 0.14 Å.", "The electrons with a U may settle in several states, and this is the lowest that a search found in this cell."]}, "run_times": {"this_property": ["Our DFT code, r²SCAN+U single point with electric field gradients (32 atoms, 150 k-points, spin-polarised): 29 s on 16 vCPUs (AMD EPYC)."]}}